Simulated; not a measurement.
{"formula": "Y5Pd2", "space_group": "C2/c", "property": "relaxed structure and formation energy", "method": {"name": "r²SCAN", "program": "dft", "known_error": "On alloys and other crystals with few anions or none in our tests, it missed measured formation enthalpies by 0.05 eV per atom and volumes by 1.5% on average. Its competing phases and elements may have used any of our builds. Put on one zero, their energies agreed within 0.13 meV per atom in nine of ten, but about one magnetic run in fifty ended in another state."}, "notes": ["A learned potential took the relaxation's first steps, and DFT finished it. No distortion of lower symmetry was looked for, except any that an order of spins or orbitals brings, so the crystal may be unstable against one.", "The hull is built from a list of measured and predicted phases of these elements, in the same method. Most of those were relaxed by a learned potential and then loosely by DFT, which in a few left the potential's cell as it was.", "In our tests the cohesive energies of 22 transition metals missed by 0.4 eV per atom on average, and a compound carries its elements' errors in proportion.", "The states at the Fermi level are averaged over about 0.1 eV.", "A label such as Y1 counts that element's sites, in the structure's order.", "The formation energy is relative to hcp Y (ferromagnetic in r²SCAN, unlike the real metal; the moments lower that metal by about 40 meV per Y atom) and fcc Pd (ferromagnetic in r²SCAN, unlike the real metal; the moments lower that metal by about 10 meV per Pd atom).", "Our list of phases has no other structure of this formula, so none was compared."], "caution": "Some of these results are doubtful; see the notes after them.", "structure": {"cell": {"a": 16.809, "b": 6.553, "c": 7.047, "beta": 96.56}, "sites": [["Y", "4e", 0, 0.0676, 0.25], ["Y", "8f", 0.0958, 0.3906, 0.925], ["Y", "8f", 0.2185, 0.064, 0.3122], ["Pd", "8f", 0.1104, 0.2024, 0.5689]], "relaxed_in": "r²SCAN", "before_relaxation": {"source": "a calculated one from the Alexandria database", "space_group": "C2/c", "cell": {"a": 16.633, "b": 6.581, "c": 7.088, "beta": 96.57}, "sites": [["Y", "4e", 0, 0.068, 0.25], ["Y", "8f", 0.0952, 0.3873, 0.9286], ["Y", "8f", 0.2201, 0.0671, 0.3092], ["Pd", "8f", 0.1107, 0.2031, 0.5686]]}}, "values": {"formation_energy_eV_per_atom": -0.532, "energy_above_hull_meV_per_atom": 12, "cohesive_energy_eV_per_atom": 4.65, "band_gap_eV": 0.0, "states_at_fermi_level_per_eV_per_atom": 1.17, "unenhanced_sommerfeld_coefficient_mJ_per_K2_per_mol_of_atoms": 2.75, "density_g_per_cm3": 5.66, "volume_Å3_per_atom": 27.54, "magnetic_order": "ferromagnetic", "kind_of_order_is_decided_in_this_method": false, "net_moment_μB_per_formula_unit": 0.32, "dimensions_of_bonding": 3, "is_polar": false, "nearest_neighbours_Å": {"Y–Pd": 2.83}, "neighbours": {"Y1": "4 Pd (2 at 2.88 and 2 at 2.96 Å) and 8 Y (2 at 3.56, 4 at 3.63 and 2 at 3.65 Å)", "Y2": "2 Pd at 2.83 and 2.85 Å (135° apart) and 9 Y at 3.56 to 3.83 Å [1 more Pd at 3.68 Å]", "Y3": "3 Pd (1 at 2.85, 1 at 2.93 and 1 at 3.28 Å, the nearest two 99° apart) and 10 Y at 3.58 to 3.87 Å", "Pd": "7 Y at 2.83 to 3.28 Å"}, "lowest_mixture_of_other_formulas": [{"formula": "Y3Pd", "space_group": "Pnma", "share_of_atoms": 0.857, "formation_energy_eV_per_atom": -0.481, "structure_is_from": "the Materials Project"}, {"formula": "YPd", "space_group": "Cmcm", "share_of_atoms": 0.143, "formation_energy_eV_per_atom": -0.921, "structure_is_from": "the Materials Project"}], "energy_above_that_mixture_meV_per_atom": 12}, "notes_on_the_results": {"notes": ["The relaxed crystal is itself among the listed phases, one from Alexandria.", "The magnetic order is undecided, since the lowest states are too close to rank with confidence. DFT often gives a metal weak moments that the real one lacks, so this one's may not be real."]}, "run_times": {"relaxation_and_ground_state": ["The learned potential PET-MAD, first guess at the structure, which DFT may not use (14 atoms): 11 s on 4 vCPUs (Intel Xeon).", "r²SCAN single point, 9 runs (14 atoms): from 19 s (100 k-points, light settings) to 3.7 min (100 k-points, spin-polarised, light settings) on 4 vCPUs, summing to 17 min.", "r²SCAN single point, 4 runs (14 atoms, 100 k-points, spin-polarised, light settings): 15 to 71 s each on 16 vCPUs, summing to 2.2 min.", "r²SCAN single point (14 atoms, 100 k-points, spin-polarised, light settings): 7 s on one H100 GPU.", "r²SCAN relaxation (14 atoms, 120 k-points, 6 steps): 1.7 min on 4 vCPUs (Intel Xeon Platinum 8488C).", "r²SCAN single point with band energies (14 atoms, 240 k-points, bands at 180 k-points, spin-polarised): 6 s on one H100 GPU.", "Together these used 1.8 vCPU-hours and 13 s of an H100."]}}